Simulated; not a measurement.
{"formula": "YCuS2", "space_group": "Pnma", "property": "shifts of the vibrations at Γ with pressure", "method": {"name": "harmonic modes at Γ, from force constants by perturbation theory in r²SCAN, in cells with 2% less and more volume, with the shape and atoms relaxed", "program": "The DFT code, with our own scripts for the modes and their slopes", "known_error": "In our tests on 14 insulators without moments, half of 62 measured slopes, all under 10 cm⁻¹ per GPa, were met within 0.4, and nine in ten within 1.1."}, "notes": ["A Grüneisen parameter is −d ln ν/d ln V, and a slope is that times the frequency over the bulk modulus, both at zero pressure and 0 K.", "Under 50 cm⁻¹ neither a Grüneisen parameter nor a slope counts as a value, since a small error in the forces can change them much.", "In our tests, two codes' Grüneisen parameters differed by up to 0.15 for lines above 170 cm⁻¹, and mostly by up to 0.4 for those from 90 to 150, and none under 90 was compared. For a line near 90 cm⁻¹ that pressure softens fast, they were −5.9 and −4.4.", "Polar modes are taken at their transverse frequencies.", "The remaining notes are on the crystal's structure and ground state.", "r²SCAN puts Cu's and Ag's filled d levels too high, so such a compound's gap is typically 0.6 to 1.1 eV too narrow, and can close."], "values": {"highest_mode_slope_cm-1_per_GPa": 7.0, "highest_mode_gruneisen_parameter": 1.43, "least_gruneisen_parameter_of_modes_from_50_cm-1": -0.3, "modes": [{"frequency_cm-1": 38, "symmetry": "Au", "allowed_in": "neither Raman nor infrared", "gruneisen_parameter": null, "slope_cm-1_per_GPa": null, "kinetic_energy_and_motion": "Cu 47%, Y 32%, S 22%"}, {"frequency_cm-1": 62, "symmetry": "Ag", "allowed_in": "Raman", "gruneisen_parameter": -0.3, "slope_cm-1_per_GPa": -0.2, "kinetic_energy_and_motion": "Y 35%, Cu 35%, S 30%"}, {"frequency_cm-1": 67, "symmetry": "B3u", "allowed_in": "infrared", "gruneisen_parameter": 0.7, "slope_cm-1_per_GPa": 0.6, "kinetic_energy_and_motion": "Cu 55%, S 23%, Y 22%"}, {"frequency_cm-1": 71, "symmetry": "B2u", "allowed_in": "infrared", "gruneisen_parameter": 5.9, "slope_cm-1_per_GPa": 5.4, "kinetic_energy_and_motion": "Cu 68%, Y 25%"}, {"frequency_cm-1": 74, "symmetry": "Au", "allowed_in": "neither Raman nor infrared", "gruneisen_parameter": 4.6, "slope_cm-1_per_GPa": 4.4, "kinetic_energy_and_motion": "Cu 50%, Y 38%"}, {"frequency_cm-1": 76, "symmetry": "B3g", "allowed_in": "Raman", "gruneisen_parameter": 2.6, "slope_cm-1_per_GPa": 2.6, "kinetic_energy_and_motion": "Cu 59%, Y 28%"}, {"frequency_cm-1": 76, "symmetry": "B1u", "allowed_in": "infrared", "gruneisen_parameter": 1.6, "slope_cm-1_per_GPa": 1.6, "kinetic_energy_and_motion": "Cu 82%, S 17%"}, {"frequency_cm-1": 77, "symmetry": "B1g", "allowed_in": "Raman", "gruneisen_parameter": 3.1, "slope_cm-1_per_GPa": 3.1, "kinetic_energy_and_motion": "Cu 80%"}, {"frequency_cm-1": 78, "symmetry": "B2g", "allowed_in": "Raman", "gruneisen_parameter": 1.2, "slope_cm-1_per_GPa": 1.2, "kinetic_energy_and_motion": "Cu 79%"}, {"frequency_cm-1": 85, "symmetry": "Ag", "allowed_in": "Raman", "gruneisen_parameter": 3.3, "slope_cm-1_per_GPa": 3.6, "kinetic_energy_and_motion": "Cu 75%, Y 20%"}, {"frequency_cm-1": 85, "symmetry": "B3g", "allowed_in": "Raman", "gruneisen_parameter": 3.1, "slope_cm-1_per_GPa": 3.5, "kinetic_energy_and_motion": "Y 50%, Cu 36%"}, {"frequency_cm-1": 90, "symmetry": "B1g", "allowed_in": "Raman", "gruneisen_parameter": 1.7, "slope_cm-1_per_GPa": 2.0, "kinetic_energy_and_motion": "Y 68%, S 16%, Cu 15%"}, {"frequency_cm-1": 91, "symmetry": "B2g", "allowed_in": "Raman", "gruneisen_parameter": 2.5, "slope_cm-1_per_GPa": 3.0, "kinetic_energy_and_motion": "Cu 75%"}, {"frequency_cm-1": 97, "symmetry": "Ag", "allowed_in": "Raman", "gruneisen_parameter": 2.2, "slope_cm-1_per_GPa": 2.8, "kinetic_energy_and_motion": "Cu 52%, Y 36%"}, {"frequency_cm-1": 100, "symmetry": "B3u", "allowed_in": "infrared", "gruneisen_parameter": 2.0, "slope_cm-1_per_GPa": 2.7, "kinetic_energy_and_motion": "Cu 61%, Y 32%"}, {"frequency_cm-1": 125, "symmetry": "B1u", "allowed_in": "infrared", "gruneisen_parameter": 1.9, "slope_cm-1_per_GPa": 3.1, "kinetic_energy_and_motion": "Y 66%, Cu 20%"}, {"frequency_cm-1": 132, "symmetry": "B2g", "allowed_in": "Raman", "gruneisen_parameter": 0.9, "slope_cm-1_per_GPa": 1.5, "kinetic_energy_and_motion": "Y 75%, S 17%"}, {"frequency_cm-1": 138, "symmetry": "B1u", "allowed_in": "infrared", "gruneisen_parameter": 2.0, "slope_cm-1_per_GPa": 3.6, "kinetic_energy_and_motion": "Cu 44%, Y 42%"}, {"frequency_cm-1": 162, "symmetry": "B2g", "allowed_in": "Raman", "gruneisen_parameter": 1.5, "slope_cm-1_per_GPa": 3.2, "kinetic_energy_and_motion": "Y 78%, Cu 17%"}, {"frequency_cm-1": 175, "symmetry": "B3u", "allowed_in": "infrared", "gruneisen_parameter": 1.78, "slope_cm-1_per_GPa": 4.1, "kinetic_energy_and_motion": "Y 56%, Cu 34%"}, {"frequency_cm-1": 177, "symmetry": "Ag", "allowed_in": "Raman", "gruneisen_parameter": 1.32, "slope_cm-1_per_GPa": 3.0, "kinetic_energy_and_motion": "Y 78%"}, {"frequency_cm-1": 203, "symmetry": "B2u", "allowed_in": "infrared", "gruneisen_parameter": 3.32, "slope_cm-1_per_GPa": 8.8, "kinetic_energy_and_motion": "S 74%, Y 23%; stretches Cu–S"}, {"frequency_cm-1": 205, "symmetry": "Au", "allowed_in": "neither Raman nor infrared", "gruneisen_parameter": 3.42, "slope_cm-1_per_GPa": 9.1, "kinetic_energy_and_motion": "S 80%, Y 18%; stretches Cu–S"}, {"frequency_cm-1": 211, "symmetry": "B3u", "allowed_in": "infrared", "gruneisen_parameter": 1.55, "slope_cm-1_per_GPa": 4.2, "kinetic_energy_and_motion": "S 72%, Y 16%; stretches Cu–S"}, {"frequency_cm-1": 216, "symmetry": "Ag", "allowed_in": "Raman", "gruneisen_parameter": 1.5, "slope_cm-1_per_GPa": 4.2, "kinetic_energy_and_motion": "S 76%, Cu 16%; stretches Cu–S"}, {"frequency_cm-1": 225, "symmetry": "B1u", "allowed_in": "infrared", "gruneisen_parameter": 0.95, "slope_cm-1_per_GPa": 2.8, "kinetic_energy_and_motion": "S 66%, Y 18%, Cu 16%; stretches Cu–S"}, {"frequency_cm-1": 228, "symmetry": "B2g", "allowed_in": "Raman", "gruneisen_parameter": 1.47, "slope_cm-1_per_GPa": 4.4, "kinetic_energy_and_motion": "S 89%"}, {"frequency_cm-1": 232, "symmetry": "B1g", "allowed_in": "Raman", "gruneisen_parameter": 2.29, "slope_cm-1_per_GPa": 6.9, "kinetic_energy_and_motion": "S 94%; stretches Cu–S"}, {"frequency_cm-1": 233, "symmetry": "B3g", "allowed_in": "Raman", "gruneisen_parameter": 1.89, "slope_cm-1_per_GPa": 5.7, "kinetic_energy_and_motion": "S 91%; stretches Cu–S"}, {"frequency_cm-1": 234, "symmetry": "Ag", "allowed_in": "Raman", "gruneisen_parameter": 0.96, "slope_cm-1_per_GPa": 2.9, "kinetic_energy_and_motion": "S 83%"}, {"frequency_cm-1": 240, "symmetry": "B2u", "allowed_in": "infrared", "gruneisen_parameter": 1.22, "slope_cm-1_per_GPa": 3.8, "kinetic_energy_and_motion": "S 88%"}, {"frequency_cm-1": 240, "symmetry": "B1u", "allowed_in": "infrared", "gruneisen_parameter": 1.62, "slope_cm-1_per_GPa": 5.0, "kinetic_energy_and_motion": "S 93%; stretches Cu–S"}, {"frequency_cm-1": 240, "symmetry": "B3g", "allowed_in": "Raman", "gruneisen_parameter": 1.93, "slope_cm-1_per_GPa": 6.0, "kinetic_energy_and_motion": "S 82%, Y 16%; stretches Cu–S"}, {"frequency_cm-1": 244, "symmetry": "B2g", "allowed_in": "Raman", "gruneisen_parameter": 0.92, "slope_cm-1_per_GPa": 2.9, "kinetic_energy_and_motion": "S 79%; stretches Cu–S"}, {"frequency_cm-1": 245, "symmetry": "Au", "allowed_in": "neither Raman nor infrared", "gruneisen_parameter": 1.24, "slope_cm-1_per_GPa": 3.9, "kinetic_energy_and_motion": "S 87%"}, {"frequency_cm-1": 246, "symmetry": "B1g", "allowed_in": "Raman", "gruneisen_parameter": 1.64, "slope_cm-1_per_GPa": 5.2, "kinetic_energy_and_motion": "S 81%, Y 18%"}, {"frequency_cm-1": 246, "symmetry": "B3u", "allowed_in": "infrared", "gruneisen_parameter": 1.64, "slope_cm-1_per_GPa": 5.2, "kinetic_energy_and_motion": "S 89%; stretches Cu–S"}, {"frequency_cm-1": 259, "symmetry": "B3u", "allowed_in": "infrared", "gruneisen_parameter": 1.3, "slope_cm-1_per_GPa": 4.4, "kinetic_energy_and_motion": "S 73%, Y 23%"}, {"frequency_cm-1": 281, "symmetry": "B1u", "allowed_in": "infrared", "gruneisen_parameter": 1.23, "slope_cm-1_per_GPa": 4.5, "kinetic_energy_and_motion": "S 75%, Y 24%"}, {"frequency_cm-1": 316, "symmetry": "Ag", "allowed_in": "Raman", "gruneisen_parameter": 1.4, "slope_cm-1_per_GPa": 5.8, "kinetic_energy_and_motion": "S 94%; stretches Cu–S"}, {"frequency_cm-1": 317, "symmetry": "B2g", "allowed_in": "Raman", "gruneisen_parameter": 1.35, "slope_cm-1_per_GPa": 5.6, "kinetic_energy_and_motion": "S 95%; stretches Cu–S"}, {"frequency_cm-1": 325, "symmetry": "Ag", "allowed_in": "Raman", "gruneisen_parameter": 1.67, "slope_cm-1_per_GPa": 7.1, "kinetic_energy_and_motion": "S 89%"}, {"frequency_cm-1": 325, "symmetry": "B1u", "allowed_in": "infrared", "gruneisen_parameter": 1.66, "slope_cm-1_per_GPa": 7.0, "kinetic_energy_and_motion": "S 91%"}, {"frequency_cm-1": 343, "symmetry": "B3u", "allowed_in": "infrared", "gruneisen_parameter": 1.51, "slope_cm-1_per_GPa": 6.7, "kinetic_energy_and_motion": "S 96%"}, {"frequency_cm-1": 373, "symmetry": "B2g", "allowed_in": "Raman", "gruneisen_parameter": 1.43, "slope_cm-1_per_GPa": 7.0, "kinetic_energy_and_motion": "S 85%"}], "bulk_modulus_GPa": 77, "percent_change_of_axes_for_1_percent_of_volume": {"a": 0.4, "b": 0.34, "c": 0.26}}, "structure": {"cell": {"a": 13.454, "b": 3.946, "c": 6.245}, "sites": [["Y", "4c", 0.1345, 0.25, 0.0023], ["Cu", "4c", 0.4565, 0.25, 0.1218], ["S", "4c", 0.2979, 0.25, 0.2562], ["S", "4c", 0.4612, 0.25, 0.7461]], "relaxed_in": "r²SCAN", "starting_structure": "a measured one from the Crystallography Open Database"}, "ground_state": {"method": "r²SCAN", "program": "dft", "energy_above_hull_meV_per_atom": 0, "magnetic_order": "none"}, "notes_on_the_results": {"notes": ["A separate calculation of its harmonic spectrum, by frozen waves, found no imaginary mode at its own wavevectors."]}, "run_times": {"this_property": ["r²SCAN relaxation in a fixed cell, 8 runs (16 atoms, 112 k-points): from 9 s (2 steps) to 22 s (5 steps) on 16 vCPUs (AMD EPYC), summing to 2.0 min.", "r²SCAN DFPT Γ-point phonons with their ground state, 3 runs (16 atoms, 48 k-points): 45 to 50 s each on 16 vCPUs (AMD EPYC), summing to 2.4 min.", "Together these used 71 vCPU-minutes."]}}